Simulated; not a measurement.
{"formula": "Ru3Pt5", "space_group": "P4/mmm", "property": "optical response and colour of a metal", "method": {"name": "r²SCAN", "program": "dft", "known_error": "In our tests on 21 metals, its reflectance near 633 nm missed the measured one by 4 percentage points in the median, but by 19 to 28 in copper, TiN and AuAl₂, and in an earlier test by 38 in VN."}, "notes": ["The spectrum is that of independent particles, without local fields or spin–orbit coupling. The free electrons' damping isn't calculated, but taken as 0.1 eV. The transitions between bands are smeared by 0.1 eV, and their lifetimes, which would smooth peaks and dips, are left out.", "A reflectance is a flat surface's at normal incidence, and the colour is that of its mirror reflection in daylight. They and ε are means over polarisations. The film is free-standing and has that mean ε, and the sunlight is AM1.5G. The sphere is far smaller than the wavelength, and a value for a range is a mean over photon energy.", "These are the figures of the magnetic order that is given, and can change much with that order. The plasma energy and colour can be far off if the moments are false.", "The lowest plasmon is taken as the first energy at which ε₁ rises through zero with an ε₂ under 2, or under 5 if that zero is sharp.", "The remaining notes are on the crystal's structure and ground state.", "The magnetic orders were compared without spin–orbit coupling, which is strong on Ru, and can change which is lowest."], "caution": "The crystal's structure or ground state is in some doubt; see the notes after the results.", "values": {"unscreened_plasma_energy_of_free_electrons_eV": 6.51, "least_unscreened_plasma_energy_over_polarisations_eV": 5.02, "polarisation_of_plasmon_and_onset": "across c", "lowest_plasmon_eV": null, "interband_onset_eV": null, "reflectance_percent": {"450 nm": 73, "550 nm": 74, "633 nm": 76, "650 nm": 77}, "permittivity_at_633_nm": {"ε1": -25, "ε2": 31}, "interband_ε2": {"0.5 eV": 217, "0.75 eV": 113, "1 eV": 81, "1.25 eV": 55, "1.5 eV": 42, "2 eV": 30, "3 eV": 16, "5 eV": 5.3}, "plasmonic_quality_−ε1/ε2_at_633_nm": 0.79, "colour_CIELAB": {"L*": 89, "a*": 0, "b*": 1, "C*": 1}, "sunlight_absorbed_by_an_opaque_piece_percent": 20, "daylight_through_a_10_nm_film_percent": 11, "width_of_hyperbolic_range_eV": 0.0, "absorption_of_a_small_sphere_in_water_um2_per_um3": {"400 to 700 nm": 8.0, "700 to 1350 nm": 1.7}, "mean_interband_ε2_from_800_to_2500_nm": 90}, "structure": {"cell": {"a": 2.729, "c": 15.704}, "sites": [["Ru", "1a", 0, 0, 0], ["Ru", "2h", 0.5, 0.5, 0.376], ["Pt", "1b", 0, 0, 0.5], ["Pt", "2g", 0, 0, 0.2555], ["Pt", "2h", 0.5, 0.5, 0.1204]], "relaxed_in": "r²SCAN", "starting_structure": "a calculated one from the Alexandria database"}, "ground_state": {"method": "r²SCAN", "program": "dft", "energy_above_hull_meV_per_atom": 51, "magnetic_order": "ferrimagnetic", "kind_of_order_is_decided_in_this_method": false}, "notes_on_the_results": {"notes": ["The free electrons' plasma energy is 6.51 eV (7.1 across c and 5.0 along c). The plasmon is given for light polarised across c, where the crystal conducts best. That polarisation's ε₁ first rises through zero at 8.90 eV, but with an ε₂ of 3.4 that is too damped to count as a plasmon. With such a loss a zero counts only if its width is under a fifth of its energy, and this one's width is more than that energy. That polarisation has no plasmon up to 24 eV.", "For light polarised across c, the ε₂ of the transitions between bands is already over 1 at 0.3 eV, the lowest energy that is looked at, so no onset is given.", "The absorption of a small sphere of it in water has no strong, clear peak between 0.5 and 5 eV, but rises to 79 μm² per μm³ by 5 eV. The sphere's plasmon needs ε₁ near −3.5 and a small ε₂.", "The remaining notes are on the crystal's structure and ground state.", "The magnetic order is undecided, since the lowest states are too close to rank with confidence. DFT often gives a metal weak moments that the real one lacks, so this one's may not be real."]}, "run_times": {"this_property": ["r²SCAN single point with independent-particle optics (8 atoms, 784 k-points, 150 bands, k·p interpolation between the k-points, spin-polarised): 7.8 min on 4 vCPUs (Intel Xeon)."]}}